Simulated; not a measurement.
{"formula": "Cs3SrMg2Cl9", "space_group": "P-3m1", "property": "band gap", "method": {"name": "HSE06, without phonons or spin–orbit coupling, but for the values that name the coupling", "program": "dft"}, "structure": {"cell": {"a": 7.361, "c": 9.081}, "sites": [["Cs", "1a", 0, 0, 0], ["Cs", "2d", "1/3", "2/3", 0.3286], ["Sr", "1b", 0, 0, 0.5], ["Mg", "2d", "1/3", "2/3", 0.8464], ["Cl", "3e", 0.5, 0, 0], ["Cl", "6i", 0.1766, 0.8234, 0.6842]], "relaxed_in": "r²SCAN+rVV10", "starting_structure": "a calculated one from the Alexandria database"}, "values": {"band_gap_eV": 6.37, "gap_type": "indirect", "valence_top_at": "A", "conduction_bottom_at": "Γ", "least_direct_gap_eV": 6.47, "least_direct_gap_at": "Γ", "band_gap_with_spin_orbit_eV": 6.35}, "ground_state": {"method": "r²SCAN+rVV10", "program": "dft", "energy_above_hull_meV_per_atom": 13, "band_gap_eV": 5.75, "magnetic_order": "none"}, "notes_on_the_results": {"notes": ["The gap with spin–orbit coupling is HSE06's, less the 0.02 eV that the coupling takes from the gap in r²SCAN on this structure."], "on_the_method": {"known_error": "In our tests on 19 halides to which it gave over 6 eV, HSE06 was 2 eV narrower than the measured gap on average."}}, "run_times": {"this_property": ["HSE06 single point with band energies (15 atoms, 18 k-points, bands at 2 k-points): 23 s on 16 vCPUs (Intel Xeon).", "r²SCAN single point, 2 runs (15 atoms): 9 s (18 k-points) and 13 s (100 k-points) on 4 vCPUs (Intel Xeon).", "r²SCAN single point with band energies, 2 runs (15 atoms, 18 k-points): 13 s (bands at 6 k-points) and 23 s (bands at 24 k-points) on 4 vCPUs (Intel Xeon).", "r²SCAN+SOC single point with band energies (15 atoms, 18 k-points, with a search for the band edges over many further k-points): 5 s on 16 vCPUs (AMD EPYC).", "Together these used 11 vCPU-minutes.", "Of these, the runs added for a study of the band edges with spin–orbit coupling (methods run: r²SCAN, r²SCAN+SOC) used 5.2 vCPU-minutes.", "A calculation may also rest on runs that weren't added for it."]}}